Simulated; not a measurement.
{"formula": "Cs5NpO5", "space_group": "C2/m", "property": "relaxed structure and formation energy", "method": {"name": "r²SCAN+rVV10", "program": "dft", "known_error": "On compounds of Pa to Cm in our tests, with or without rVV10, it missed over 50 measured formation enthalpies by 0.07 to 0.08 eV per atom and 147 volumes by 2.2% on average."}, "notes": ["A learned potential took the relaxation's first steps, and DFT finished it. No distortion of lower symmetry was looked for, except any that an order of spins or orbitals brings, so the crystal may be unstable against one.", "The values with spin–orbit coupling rest on a further run, with no atom moved and the spins started along c. All the others leave it out. With Pa to Cm we haven't tested the coupling's effect on the formation energy against measurement, and it can differ much between functionals and between programs.", "The hull is built from a list of measured and predicted phases of these elements, in the same method. Most of those were relaxed by a learned potential and then loosely by DFT, which in a few left the potential's cell as it was.", "In our tests the cohesive energies of Th to Cm missed by up to 1 eV per atom.", "A label such as Cs1 counts that element's sites, in the structure's order.", "The formation energy is relative to bcc Cs, α-Np and O₂ molecules.", "Our list of phases has no other structure of this formula, so none was compared.", "A partly filled 5f shell has several states in r²SCAN, and a calculation can end in one that is up to 0.1 eV per atom above the lowest, with another gap and another ranking of the magnetic orders.", "The moments on neptunium are the spins alone, without the orbital moment, which opposes the spin and is usually as large or larger. The real moments on neptunium, and their order, may be quite different, or they may vanish.", "Neptunium has no stable isotope, so this crystal is radioactive.", "r²SCAN+rVV10 can give a metal moments that are too large, or that the real one lacks, and can choose the wrong order."], "caution": "Some of these results are doubtful; see the notes after them.", "values": {"formation_energy_eV_per_atom": -2.149, "energy_above_hull_meV_per_atom": 8, "cohesive_energy_eV_per_atom": 4.24, "band_gap_eV": 0.0, "states_at_fermi_level_per_eV_per_atom": 0.05, "unenhanced_sommerfeld_coefficient_mJ_per_K2_per_mol_of_atoms": 0.12, "density_g_per_cm3": 4.93, "volume_Å3_per_atom": 30.08, "magnetic_order": "antiferromagnetic", "kind_of_order_is_decided_in_this_method": true, "net_moment_μB_per_formula_unit": 0.0, "formation_energy_with_spin_orbit_eV_per_atom": -2.173, "band_gap_with_spin_orbit_eV": 0.0, "states_at_fermi_level_with_spin_orbit_per_eV_per_atom": 0.05, "dimensions_of_bonding": 3, "is_polar": false, "nearest_neighbours_Å": {"Np–O": 2.01, "Cs–O": 2.93}, "neighbours": {"Cs1": "2 O at 2.99 Å (180° apart)", "Cs2": "6 O at 3.00 to 3.15 Å", "Cs3": "5 O (1 at 2.93, 2 at 3.02 and 2 at 3.08 Å)", "Np": "6 O (2 at 2.01, 2 at 2.03 and 2 at 2.23 Å) [NpO₆ octahedron, uneven bonds]", "O1": "2 Np at 2.23 Å (180° apart) and 4 Cs (2 at 2.93 and 2 at 3.00 Å)", "O2 and O3": "1 Np at 2.01 to 2.03 Å and 5 Cs at 2.99 to 3.15 Å"}, "shortest_distances_of_other_pairs_Å": {"Cs–Np": 3.69}, "lowest_mixture_of_other_formulas": [{"formula": "Cs4NpO5", "space_group": "I4/m", "share_of_atoms": 0.909, "formation_energy_eV_per_atom": -2.373, "structure_is_by_analogy": true}, {"formula": "Cs", "share_of_atoms": 0.091}], "energy_above_that_mixture_meV_per_atom": 8}, "structure": {"cell": {"a": 15.037, "b": 4.469, "c": 10.031, "beta": 100.93}, "sites": [["Cs", "2a", 0, 0, 0], ["Cs", "4i", 0.3443, 0, 0.6479], ["Cs", "4i", 0.3626, 0, 0.2498], ["Np", "2c", 0, 0, 0.5], ["O", "2d", 0, 0.5, 0.5], ["O", "4i", -0.0058, 0, 0.7007], ["O", "4i", 0.1358, 0, 0.5478]], "relaxed_in": "r²SCAN+rVV10", "before_relaxation": {"source": "a guess, made by putting other elements into another crystal's structure, and relaxing or resizing it with learned potentials", "space_group": "C2/m", "cell": {"a": 15.438, "b": 4.471, "c": 10.158, "beta": 105.33}, "sites": [["Cs", "2a", 0, 0, 0], ["Cs", "4i", 0.3509, 0, 0.6404], ["Cs", "4i", 0.3559, 0, 0.2426], ["Np", "2c", 0, 0, 0.5], ["O", "2d", 0, 0.5, 0.5], ["O", "4i", 0.0025, 0, 0.7018], ["O", "4i", 0.136, 0, 0.5535]]}}, "notes_on_the_results": {"notes": ["The states at the Fermi level are averaged over about 0.1 eV. Its bands overlap so little that this average may be what gives it most of them, so they and the Sommerfeld coefficient are only rough.", "Through its 6 O, Np shares corners with 2 Np (Np–O–Np 180°). That count leaves out Cs.", "Any gap is under 0.05 eV, as the valence and conduction bands touch or nearly do. r²SCAN puts the filled 5f levels of neptunium too high and the empty ones too low, which can close a gap. Such salts are usually insulators, so the real crystal may well have a gap.", "With spin–orbit coupling any gap is at most 0.01 eV."]}, "run_times": {"relaxation_and_ground_state": ["The learned potential PET-OMat, first guess at the structure, which DFT may not use (11 atoms): 10 s on 4 vCPUs (AMD EPYC).", "r²SCAN+rVV10 single point, 2 runs (11 atoms): 34 s (96 k-points, light settings) and 2.4 min (30 k-points, spin-polarised) on 4 vCPUs (Intel Xeon).", "r²SCAN+rVV10 single point, 15 runs (spin-polarised): from 22 s (11 atoms, 96 k-points, light settings) to 2.8 min (22 atoms, 160 k-points) on 16 vCPUs, summing to 20 min.", "r²SCAN+rVV10 relaxation, 2 runs (11 atoms, 120 k-points, spin-polarised): 46 s (2 steps) and 4.2 min (9 steps) on 16 vCPUs (Intel Xeon).", "r²SCAN+rVV10 single point with band energies, 3 runs (22 atoms, 160 k-points, spin-polarised): from 2.9 min (bands at 44 k-points) to 5.0 min (bands at 30 k-points) on 16 vCPUs, summing to 11 min.", "r²SCAN+rVV10 single point with density of states (22 atoms, 36 k-points, 288-point k-mesh for the density of states, spin-polarised): 89 s on 16 vCPUs (AMD EPYC).", "r²SCAN+rVV10+SOC single point with density of states (22 atoms, 36 k-points, 288-point k-mesh for the density of states): 20 min on 16 vCPUs (Intel Xeon).", "r²SCAN+rVV10+SOC single point with band energies (22 atoms, 36 k-points, bands at 14 k-points): 9.3 min on 16 vCPUs (Intel Xeon).", "Together these used 18 vCPU-hours."]}}